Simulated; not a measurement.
{"formula": "PdGeS", "space_group": "Pca2_1", "property": "relaxed structure and formation energy", "method": {"name": "r²SCAN", "program": "dft", "known_error": "On compounds other than oxides and halides in our tests, it missed measured formation enthalpies by 0.06 eV per atom and volumes by 1.6% on average. Its competing phases and elements may have used any of our builds. Put on one zero, their energies agreed within 0.13 meV per atom in nine of ten, but about one magnetic run in fifty ended in another state."}, "notes": ["A learned potential took the relaxation's first steps, and DFT finished it. No distortion of lower symmetry was looked for, except any that an order of spins or orbitals brings, so the crystal may be unstable against one.", "The hull is built from a list of measured and predicted phases of these elements, in the same method. Most of those were relaxed by a learned potential and then loosely by DFT, which in a few left the potential's cell as it was.", "In our tests the cohesive energies of 22 transition metals missed by 0.4 eV per atom on average, and a compound carries its elements' errors in proportion.", "Our list of phases has no other structure of this formula, so none was compared."], "caution": "Some of these results are doubtful; see the notes after them.", "values": {"formation_energy_eV_per_atom": -0.491, "energy_above_hull_meV_per_atom": 0, "cohesive_energy_eV_per_atom": 4.14, "band_gap_eV": 0.27, "gap_is_direct": false, "least_direct_gap_eV": 0.71, "density_g_per_cm3": 6.77, "volume_Å3_per_atom": 17.26, "magnetic_order": "none", "dimensions_of_bonding": 3, "is_polar": true, "nearest_neighbours_Å": {"Ge–S": 2.3, "Pd–Ge": 2.47}, "neighbours": {"Pd": "3 Ge (1 at 2.47 and 2 at 2.48 Å) and 3 S (2 at 2.48 and 1 at 2.49 Å)", "Ge": "1 S at 2.30 Å and 3 Pd (1 at 2.47 and 2 at 2.48 Å) [2 more S at 3.38 to 3.43 Å]", "S": "1 Ge at 2.30 Å and 3 Pd (2 at 2.48 and 1 at 2.49 Å) [SGePd₃ tetrahedron, angles 101 to 116°]"}, "shortest_distances_of_other_pairs_Å": {"Ge–Ge": 3.35}, "lowest_mixture_of_other_formulas": [{"formula": "Pd2Ge", "space_group": "P-62m", "share_of_atoms": 0.5, "formation_energy_eV_per_atom": -0.522, "structure_is_from": "the Materials Project"}, {"formula": "GeS2", "space_group": "P2_1/c", "share_of_atoms": 0.5, "formation_energy_eV_per_atom": -0.402, "structure_is_from": "the Materials Project"}], "energy_above_that_mixture_meV_per_atom": -29}, "structure": {"cell": {"a": 5.909, "b": 5.969, "c": 5.872}, "sites": [["Pd", "4a", 0.0041, 0.2496, 0], ["Ge", "4a", 0.1089, 0.367, 0.3905], ["S", "4a", 0.1153, 0.8616, 0.1113]], "relaxed_in": "r²SCAN", "before_relaxation": {"source": "a calculated one, made by putting other elements into a structure from the Materials Project or the Crystallography Open Database and relaxing it with the learned potential PET-OMat", "space_group": "Pca2_1", "cell": {"a": 5.946, "b": 5.991, "c": 5.928}, "sites": [["Pd", "4a", 0.0012, 0.2482, 0], ["Ge", "4a", 0.1113, 0.3666, 0.3887], ["S", "4a", 0.1155, 0.861, 0.1139]]}}, "notes_on_the_results": {"notes": ["With a gap as narrow as this crystal's, r²SCAN can put the wrong valley lowest, as it does in Ge.", "Through its 3 S, Pd shares corners with 6 Pd (Pd–S–Pd 115 to 116°). That count leaves out Ge.", "The formation energy is relative to fcc Pd (ferromagnetic in r²SCAN, unlike the real metal; the moments lower that metal by about 10 meV per Pd atom), diamond Ge and orthorhombic S₈.", "The relaxed crystal is itself among the listed phases, one built by analogy with a form of PtGeS.", "No moments survive from a start with parallel spins.", "The band gap is indirect, from a point near k = (0.43, 0.39, 0) to a point near k = (0.39, 0.5, 0.36). The least direct gap lies at a point near k = (0.39, 0.5, 0.36). Here k is in the reciprocal axes of the conventional cell.", "In r²SCAN, a gap as narrow as this crystal's is often half the real one, or less."]}, "run_times": {"relaxation_and_ground_state": ["The learned potential PET-MAD, first guess at the structure, which DFT may not use (12 atoms): 17 s on 4 vCPUs (AMD EPYC).", "r²SCAN single point, 3 runs (12 atoms): from 20 s (54 k-points, spin-polarised) to 47 s (256 k-points) on 4 vCPUs (AMD EPYC), summing to 1.7 min.", "r²SCAN relaxation (12 atoms, 96 k-points, 5 steps): 10 s on 16 vCPUs (AMD EPYC).", "r²SCAN single point with band energies (12 atoms, 108 k-points, bands at 144 k-points): 39 s on 16 vCPUs (Intel Xeon).", "r²SCAN single point with band energies, 2 runs (12 atoms, 108 k-points): 23 s (bands at 48 k-points) and 30 s (bands at 45 k-points) on 4 vCPUs (AMD EPYC).", "Together these used 24 vCPU-minutes."]}}